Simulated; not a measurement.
{"formula": "Cs2LiMnS4", "space_group": "Fddd", "property": "band gap", "method": {"name": "HSE06, without phonons or spin–orbit coupling", "program": "dft", "known_error": "In our tests on 44 magnetic insulators of 3d metals, HSE06 missed the measured gap, mostly an edge of absorption, by 0.7 eV on average, and was usually too wide."}, "notes": ["Whether the gap is direct is judged in the zone of the magnetic cell, which is twice as large as the crystal's primitive cell and folds its bands.", "The remaining notes are on the crystal's structure and ground state.", "r²SCAN+rVV10 can choose the wrong magnetic order, or give one to a crystal that really has none."], "structure": {"origin_choice": 2, "cell": {"a": 5.759, "b": 13.373, "c": 24.083}, "sites": [["Cs", "16g", 0.125, 0.125, 0.3007], ["Li", "8a", 0.125, 0.125, 0.125], ["Mn", "8b", 0.125, 0.125, 0.625], ["S", "32h", 0.0895, 0.2846, 0.825]], "relaxed_in": "r²SCAN+rVV10", "starting_structure": "a calculated one from the Alexandria database"}, "values": {"band_gap_eV": 1.89, "gap_type": "indirect, but nearly direct", "least_direct_gap_eV": 1.91}, "ground_state": {"method": "r²SCAN+rVV10", "program": "dft", "energy_above_hull_meV_per_atom": 92, "band_gap_eV": 1.23, "magnetic_order": "antiferromagnetic"}, "run_times": {"this_property": ["HSE06 single point with band energies (32 atoms, 6 k-points, bands at 9 k-points, spin-polarised): 2.4 min on 32 vCPUs (Intel Xeon)."]}}